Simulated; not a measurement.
{"formula": "Zr2FeNi3", "space_group": "R-3m", "property": "orbital make-up of the electronic states", "method": {"name": "r²SCAN, with Löwdin's projections of the states", "program": "our DFT code", "known_error": "In our tests on 61 crystals, our DFT code and VASP agreed within 0.05 eV on a centre and 1 point on a share nine times in ten, but another choice of orbitals often changes a share by 10 to 60% of itself, and typically moves a centre by 0.1 eV, or by 0.3 for an early metal's d and 0.7 for a metal's p."}, "notes": ["Our DFT code projects the states on free atoms' orbitals, made orthogonal by Löwdin's method, and our own script averages over energy, so counts and shares are approximate.", "A shell's centre is the mean energy of the middle 80% of its filled states, over all its element's atoms, and its marks are the means around their 10% and 90% points. Its count includes its share of the bonds, so a formally empty shell has one too.", "Energies are from the Fermi level, and states are counted down to −12 eV, or −17 for Zr 4d. A shell may have gaps between its marks, so its centre is a mean and needn't be a level. Weight in a distant band can pull a mark far out, and the centre too.", "Densities of states are of both spins, and are converged to about 5%, except beside narrow peaks and in dips. Those at the Fermi level are averaged over about 0.1 eV, so beside a steep edge they take in its tail.", "The rest of the states lies in shells that aren't named, such as most elements' outer s, or in no orbital, as between the atoms. Most metals' empty p shells aren't projected on, so their neighbours' counts and shares take in part of that weight.", "The remaining notes are on the crystal's structure and ground state.", "r²SCAN puts the magnetic metals Cr, Fe and Co too low in energy beside many of their compounds, so one that has been made can seem unstable, most of all where that element is among its competing phases.", "r²SCAN can give a metal moments that are too large, or that the real one lacks, and can choose the wrong order."], "values": {"filled_shells": {"Zr 4d": {"electrons_per_atom": 3.2, "centre_eV": -2.47, "lower_mark_eV": -4.8, "upper_mark_eV": -0.3}, "Fe 3d": {"electrons_per_atom": 6.6, "centre_eV": -3.23, "lower_mark_eV": -4.7, "upper_mark_eV": -1.0}, "Ni 3d": {"electrons_per_atom": 8.8, "centre_eV": -2.48, "lower_mark_eV": -3.9, "upper_mark_eV": -1.2}}, "states_at_the_fermi_level_per_eV_per_atom": 0.94, "mean_states_per_eV_per_atom_in_ranges_from_the_fermi_level": {"−1.5 to 0 eV": 0.94, "−0.3 to 0 eV": 0.86, "0 to 0.3 eV": 1.1, "0 to 1.5 eV": 1.15}, "shares_at_the_fermi_level_percent": {"Zr 4d": 39, "Ni 3d": 37, "Fe 3d": 11, "the rest": 13}, "states_at_the_fermi_level_per_eV_per_atom_of_its_element": {"Zr 4d": 1.11, "Fe 3d": 0.63, "Ni 3d": 0.69}}, "structure": {"cell": {"a": 4.983, "c": 11.877}, "sites": [["Zr", "6c", 0, 0, 0.3731], ["Fe", "3a", 0, 0, 0], ["Ni", "9d", 0.5, 0, 0.5]], "relaxed_in": "r²SCAN", "starting_structure": "a guess, made by putting other elements into another crystal's structure, and relaxing or resizing it with learned potentials"}, "ground_state": {"method": "r²SCAN", "program": "our DFT code", "energy_above_hull_meV_per_atom": 83, "magnetic_order": "ferromagnetic"}, "notes_on_the_results": {"notes": ["Within 1.5 eV of the Fermi level the density of states, per eV and atom and averaged over about 0.1 eV, is highest (1.60) at the lower end of that range. Within 1.5 eV of the Fermi level it is lowest (0.59) at +1.30 eV."]}, "run_times": {"this_property": ["Our DFT code, r²SCAN single point with density of states (6 atoms, 9×9×9 k-mesh, 16×16×16 k-mesh for the density of states, spin-polarised): 40 s on 16 vCPUs (Intel Xeon)."]}}